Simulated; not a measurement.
{"series": "O_ad in monolayer WS₂", "what_changes": "the biaxial strain", "about": "These values are gathered from the members' own records, and the series may have further members that aren't given here. A pair of members is compared in the methods that have both. The methods disagree on it if two put it in opposite orders, each by more than any stated margin, and it's otherwise too close to tell if one is within that margin. Signs are counted likewise. A percentage is null where the mean size is within the margin. Agreement between methods doesn't show that they're right.", "quantities": [{"quantity": "the neutral defect's formation energy, with every element from its own phase, in eV", "methods_and_checks": ["Plane-wave DFT, of single defects or pairs in free-standing monolayers, in cells of 72 to 252 sites at Γ, with no spin–orbit coupling. Each charge's lowest shape and spin was searched for, and charged cells are corrected to a lone defect. HSE06, r²SCAN+rVV10 and rev-vdW-DF2 are relaxed on their own lattices. The screened hybrid, whose exact exchange follows the sheet's screening, is a single point on HSE06's structure. X_Y is X on a site of Y, v a vacancy, ad an adatom and i an interstitial. The levels missed their lab check, by about 15% of the gap against 12 that were measured on substrates, and ordered those no better than chance. HSE06's type of doping was right in 24 of 26 cases. No formation energy was checked against a measurement."], "members": [{"member": "-2%", "HSE06": -0.15, "r²SCAN+rVV10": -0.39, "rev-vdW-DF2": -0.39}, {"member": "0%", "HSE06": -0.19, "r²SCAN+rVV10": -0.42, "rev-vdW-DF2": -0.42}, {"member": "+2%", "HSE06": -0.24, "r²SCAN+rVV10": -0.47, "rev-vdW-DF2": -0.47}, {"member": "+4%", "HSE06": -0.3, "r²SCAN+rVV10": -0.52, "rev-vdW-DF2": -0.52}], "agreement": {"margin": 0.1, "all methods": {"on_each_member's_sign": {"agree": 4, "disagree": 0}, "on_each_pair's_order": {"agree": 1, "disagree": 0, "too_close_to_tell": 5}}, "r²SCAN+rVV10 against HSE06": {"on_each_member's_sign": {"agree": 4, "disagree": 0}, "on_each_pair's_order": {"agree": 1, "disagree": 0, "too_close_to_tell": 5}, "mean_difference": -0.23, "mean_absolute_difference_as_percent_of_the_mean_size": 104.5, "mean_absolute_difference_in_changes_between_members_as_percent_of_their_mean_size": null}, "rev-vdW-DF2 against HSE06": {"on_each_member's_sign": {"agree": 4, "disagree": 0}, "on_each_pair's_order": {"agree": 1, "disagree": 0, "too_close_to_tell": 5}, "mean_difference": -0.23, "mean_absolute_difference_as_percent_of_the_mean_size": 104.5, "mean_absolute_difference_in_changes_between_members_as_percent_of_their_mean_size": null}}}]}